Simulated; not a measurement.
{"formula": "CsCl2", "space_group": "I4/mmm", "property": "effective masses", "method": {"name": "r²SCAN+rVV10 without spin–orbit coupling or phonons, as the bare bands' conductivity masses, averaged over each edge's carriers at 300 K", "program": "The DFT code and BoltzTraP2 26.3.1"}, "notes": ["A carrier's mass is the harmonic mean over directions.", "The distance to the next band is the least at one k-point, among the states within 0.1 eV of the edge.", "Coordinates of k are in the reciprocal axes of the conventional cell.", "The remaining notes are on the crystal's structure and ground state.", "The gap of a halide in r²SCAN+rVV10 is typically 25 to 35% too narrow, by our tests."], "caution": "Some of these results are doubtful; see the notes after them.", "values": {"electron_mass_mₑ": 3.1, "electron_masses_by_direction_mₑ": {"in the ab plane": 17, "along c": 1.2}, "electron_density_of_states_mass_mₑ": 4.8, "effective_density_of_conduction_states_at_300_K_per_cm3": 2.7e+20, "conduction_bottom_at": "zone-boundary point k = (0, 0, 1)", "distance_to_the_next_conduction_band_eV": 2.46, "hole_mass_mₑ": 1.4, "hole_masses_by_direction_mₑ": {"in the ab plane": 11, "along c": 0.51}, "hole_density_of_states_mass_mₑ": 5.5, "effective_density_of_valence_states_at_300_K_per_cm3": 3.2e+20, "valence_top_at": "near k = (0.16, 0, 1)", "distance_to_the_next_valence_band_eV": 0.12}, "structure": {"cell": {"a": 4.676, "c": 20.34}, "sites": [["Cs", "4e", 0, 0, 0.1449], ["Cl", "4e", 0, 0, 0.3125], ["Cl", "4e", 0, 0, 0.4461]], "relaxed_in": "r²SCAN+rVV10", "starting_structure": "a calculated one from the Open Quantum Materials Database"}, "ground_state": {"method": "r²SCAN+rVV10", "program": "dft", "energy_above_hull_meV_per_atom": 28, "magnetic_order": "none"}, "notes_on_the_results": {"notes": ["The valence band comes within 0.02 eV of its top at the zone-boundary point k = (0, 0, 1) too.", "The remaining notes are on the crystal's structure and ground state.", "The crystal's relaxation began in space group C2/m with 6 atoms in the primitive cell, and ended within 0.03 Å of the higher symmetry of space group I4/mmm."], "on_the_method": {"known_error": "We have no test on bands as narrow as its electrons', whose masses depend strongly on the functional, and whose real carriers often hop as small polarons, while in our tests the holes' masses of nine semiconductors were 13% off HSE06's."}}, "run_times": {"this_property": ["r²SCAN+rVV10 single point with band energies, 3 runs (6 atoms, 48 k-points): from 5 s (bands at 1 k-point) to 11 s (bands at 70 k-points) on 4 vCPUs (AMD EPYC), summing to 23 s.", "r²SCAN+rVV10 single point with band energies, 4 runs (6 atoms, 48 k-points): from 6 s (bands at 260 k-points) to 12 s (bands at 320 k-points) on 16 vCPUs, summing to 35 s.", "BoltzTraP2, band interpolation and Boltzmann transport (6 atoms, 6 bands, 622 irreducible k-points): 28 s on 4 vCPUs (Intel Xeon).", "Together these used 13 vCPU-minutes."]}}